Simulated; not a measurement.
{"series": "Ions by the loss of O from Co(O)X, in the gas", "what_changes": "the ligand X", "about": "These values are gathered from the members' own records, and the series may have further members that aren't given here. A pair of members is compared in the methods that have both. The methods disagree on it if two put it in opposite orders, each by more than any stated margin, and it's otherwise too close to tell if one is within that margin. Signs are counted likewise. A percentage is null where the mean size is within the margin. Agreement between methods doesn't show that they're right.", "quantities": [{"quantity": "the threshold at 0 K of dissociative attachment, with the electron on what is lost, in eV", "methods_and_checks": ["A threshold is the least energy that an electron has to bring for the parts at rest, with no barrier or resonance calculated, and a negative one means that the step gives out energy. Single points in PySCF, in a triple-zeta basis with diffuse functions (quadruple zeta for CCSD(T)), on ωB97X-D3(BJ) structures, with a shared spin–orbit shift and, unless the value is vertical, zero-point energy. A member may never have been made. Each ion has the lowest form that any start reached. Other isomers weren't searched for, and may lie lower. Thresholds of attachment aren't checked against measurements."], "members": [{"member": "e⁻ + Co(O)H → CoH + O⁻ (X = H)", "note": "ωB97M-V is 0.71 eV from CCSD(T) for this value, so the main value is unsure. In the reference determinant of CCSD(T), CoH is a mixture of spins (⟨S²⟩ is 2.36, against 2.00 for a pure triplet), which makes CCSD(T) and B2GP-PLYP-D3(BJ) less sure. Its own record has more doubts.", "ωB97M-V": 2.18, "PBE0-D3(BJ)": 2.5, "r²SCAN-D4": 2.93, "CCSD(T)": 2.89}, {"member": "e⁻ + CoOF → CoF + O⁻ (X = F)", "note": "The methods disagree on the spin of CoF: the quintet is lower in B2GP-PLYP-D3(BJ), by up to 0.10 eV. The relaxed CoF is taken as the triplet in every method. ωB97M-V is 0.70 eV from CCSD(T) for this value, so the main value is unsure. Its own record has more doubts.", "ωB97M-V": 2.65, "PBE0-D3(BJ)": 3.02, "r²SCAN-D4": 3.52, "B2GP-PLYP-D3(BJ)": 3.4, "CCSD(T)": 3.35}, {"member": "e⁻ + CoOCl → CoCl + O⁻ (X = Cl)", "note": "ωB97M-V is 0.79 eV from CCSD(T) for this value, so the main value is unsure. In the reference determinant of CCSD(T), CoCl is a mixture of spins (⟨S²⟩ is 2.62, against 2.00 for a pure triplet), which makes CCSD(T) and B2GP-PLYP-D3(BJ) less sure. Its own record has more doubts.", "ωB97M-V": 2.39, "PBE0-D3(BJ)": 2.78, "r²SCAN-D4": 3.3, "B2GP-PLYP-D3(BJ)": 3.45, "CCSD(T)": 3.18}, {"member": "e⁻ + CoOBr → CoBr + O⁻ (X = Br)", "note": "ωB97M-V is 0.71 eV from CCSD(T) for this value, so the main value is unsure. In the reference determinant of B2GP-PLYP-D3(BJ), CoBr is a mixture of spins (⟨S²⟩ is 2.90, against 2.00 for a pure triplet), which makes B2GP-PLYP-D3(BJ) less sure. Its own record has more doubts.", "ωB97M-V": 2.32, "PBE0-D3(BJ)": 2.71, "r²SCAN-D4": 3.24, "B2GP-PLYP-D3(BJ)": 3.46, "CCSD(T)": 3.04}, {"member": "e⁻ + CoOI → CoI + O⁻ (X = I)", "note": "ωB97M-V is 0.71 eV from CCSD(T) for this value, so the main value is unsure.", "ωB97M-V": 2.3, "PBE0-D3(BJ)": 2.68, "r²SCAN-D4": 3.24, "B2GP-PLYP-D3(BJ)": 2.67, "CCSD(T)": 3.01}, {"member": "e⁻ + CoO(OH) → Co(OH) + O⁻ (X = OH, hydroxo)", "note": "ωB97M-V is 0.66 eV from CCSD(T) for this value, so the main value is unsure. In ωB97M-V, Co(OH) is a mixture of spins (⟨S²⟩ is 2.29, against 2.00 for a pure triplet), and no energy is corrected for that.", "ωB97M-V": 2.64, "PBE0-D3(BJ)": 3.0, "r²SCAN-D4": 3.46, "B2GP-PLYP-D3(BJ)": 3.41, "CCSD(T)": 3.3}]}, {"quantity": "the threshold at 0 K of dissociative ionisation, in eV", "methods_and_checks": ["A threshold is the least energy that an electron has to bring for the parts at rest, with no barrier or resonance calculated, and a negative one means that the step gives out energy. Single points in PySCF, in a triple-zeta basis with diffuse functions (quadruple zeta for CCSD(T)), on ωB97X-D3(BJ) structures, with a shared spin–orbit shift and, unless the value is vertical, zero-point energy. A member may never have been made. Each ion has the lowest form that any start reached. Other isomers weren't searched for, and may lie lower. The check that follows covers only the members that are marked as within it. On 16 measured thresholds of dissociative ionisation (of halomethanes, three hydrides and three carbonyls), ωB97M-V is off by a mean of 0.25 eV (2.1%), which passes the limit of 3% that was set beforehand, as do its trends."], "members": [{"member": "e⁻ + Co(O)H → CoH⁺ + O + 2 e⁻ (X = H)", "note": "ωB97M-V is 0.46 eV from CCSD(T) for this value, so the main value is unsure. CCSD(T) is unsure, since its triples move it by 0.78 eV for this value.", "ωB97M-V": 11.72, "PBE0-D3(BJ)": 11.82, "r²SCAN-D4": 12.61, "B2GP-PLYP-D3(BJ)": 12.13, "CCSD(T)": 12.19}, {"member": "e⁻ + CoOF → CoF⁺ + O + 2 e⁻ (X = F)", "note": "ωB97M-V is 0.48 eV from CCSD(T) for this value, so the main value is unsure. CCSD(T) is unsure, since its triples move it by 0.74 eV for this value.", "ωB97M-V": 12.82, "PBE0-D3(BJ)": 13.01, "r²SCAN-D4": 13.81, "B2GP-PLYP-D3(BJ)": 13.25, "CCSD(T)": 13.3}, {"member": "e⁻ + CoOCl → CoCl⁺ + O + 2 e⁻ (X = Cl)", "note": "ωB97M-V is 0.52 eV from CCSD(T) for this value, so the main value is unsure. CCSD(T) is unsure, since its triples move it by 0.72 eV for this value.", "ωB97M-V": 12.6, "PBE0-D3(BJ)": 12.74, "r²SCAN-D4": 13.49, "B2GP-PLYP-D3(BJ)": 13.09, "CCSD(T)": 13.12}, {"member": "e⁻ + CoOBr → CoBr⁺ + O + 2 e⁻ (X = Br)", "note": "ωB97M-V is 0.53 eV from CCSD(T) for this value, so the main value is unsure. CCSD(T) is unsure, since its triples move it by 0.71 eV for this value. Its own record has more doubts.", "ωB97M-V": 12.44, "PBE0-D3(BJ)": 12.54, "r²SCAN-D4": 13.21, "B2GP-PLYP-D3(BJ)": 12.93, "CCSD(T)": 12.96}, {"member": "e⁻ + CoOI → CoI⁺ + O + 2 e⁻ (X = I)", "note": "ωB97M-V is 0.51 eV from CCSD(T) for this value, so the main value is unsure. CCSD(T) is unsure, since its triples move it by 0.69 eV for this value. Its own record has more doubts.", "ωB97M-V": 12.15, "PBE0-D3(BJ)": 12.17, "r²SCAN-D4": 12.83, "B2GP-PLYP-D3(BJ)": 12.67, "CCSD(T)": 12.66}, {"member": "e⁻ + CoO(OH) → Co(OH)⁺ + O + 2 e⁻ (X = OH, hydroxo)", "note": "ωB97M-V is 0.48 eV from CCSD(T) for this value, so the main value is unsure. CCSD(T) is unsure, since its triples move it by 0.68 eV for this value.", "ωB97M-V": 12.15, "PBE0-D3(BJ)": 12.31, "r²SCAN-D4": 13.01, "B2GP-PLYP-D3(BJ)": 12.6, "CCSD(T)": 12.64}], "agreement": {"margin": 0.05, "all methods": {"on_each_member's_sign": {"agree": 6, "disagree": 0}, "on_each_pair's_order": {"agree": 14, "disagree": 1}}, "PBE0-D3(BJ) against ωB97M-V": {"on_each_member's_sign": {"agree": 6, "disagree": 0}, "on_each_pair's_order": {"agree": 14, "disagree": 0, "too_close_to_tell": 1}, "mean_difference": 0.118, "mean_absolute_difference_as_percent_of_the_mean_size": 1.0, "mean_absolute_difference_in_changes_between_members_as_percent_of_their_mean_size": 15.0}, "r²SCAN-D4 against ωB97M-V": {"on_each_member's_sign": {"agree": 6, "disagree": 0}, "on_each_pair's_order": {"agree": 14, "disagree": 0, "too_close_to_tell": 1}, "mean_difference": 0.847, "mean_absolute_difference_as_percent_of_the_mean_size": 6.9, "mean_absolute_difference_in_changes_between_members_as_percent_of_their_mean_size": 27.2}, "B2GP-PLYP-D3(BJ) against ωB97M-V": {"on_each_member's_sign": {"agree": 6, "disagree": 0}, "on_each_pair's_order": {"agree": 14, "disagree": 0, "too_close_to_tell": 1}, "mean_difference": 0.465, "mean_absolute_difference_as_percent_of_the_mean_size": 3.8, "mean_absolute_difference_in_changes_between_members_as_percent_of_their_mean_size": 10.8}, "CCSD(T) against ωB97M-V": {"on_each_member's_sign": {"agree": 6, "disagree": 0}, "on_each_pair's_order": {"agree": 14, "disagree": 0, "too_close_to_tell": 1}, "mean_difference": 0.498, "mean_absolute_difference_as_percent_of_the_mean_size": 4.0, "mean_absolute_difference_in_changes_between_members_as_percent_of_their_mean_size": 5.5}}}, {"quantity": "the threshold at 0 K of dissociative attachment, with the electron on what remains, in eV", "methods_and_checks": ["A threshold is the least energy that an electron has to bring for the parts at rest, with no barrier or resonance calculated, and a negative one means that the step gives out energy. Single points in PySCF, in a triple-zeta basis with diffuse functions (quadruple zeta for CCSD(T)), on ωB97X-D3(BJ) structures, with a shared spin–orbit shift and, unless the value is vertical, zero-point energy. A member may never have been made. Each ion has the lowest form that any start reached. Other isomers weren't searched for, and may lie lower. Thresholds of attachment aren't checked against measurements."], "members": [{"member": "e⁻ + Co(O)H → CoH⁻ + O (X = H)", "note": "The methods disagree on the spin of CoH⁻: the doublet is lower in B2GP-PLYP-D3(BJ), by up to 0.23 eV. The relaxed CoH⁻ is taken as the quartet in every method. ωB97M-V is 0.49 eV from CCSD(T) for this value, so the main value is unsure.", "ωB97M-V": 3.15, "PBE0-D3(BJ)": 3.23, "r²SCAN-D4": 3.67, "B2GP-PLYP-D3(BJ)": 3.93, "CCSD(T)": 3.64}, {"member": "e⁻ + CoOF → CoF⁻ + O (X = F)", "note": "ωB97M-V is 0.44 eV from CCSD(T) for this value, so the main value is unsure.", "ωB97M-V": 2.7, "PBE0-D3(BJ)": 2.9, "r²SCAN-D4": 3.48, "B2GP-PLYP-D3(BJ)": 3.2, "CCSD(T)": 3.14}, {"member": "e⁻ + CoOCl → CoCl⁻ + O (X = Cl)", "note": "ωB97M-V is 0.49 eV from CCSD(T) for this value, so the main value is unsure.", "ωB97M-V": 2.5, "PBE0-D3(BJ)": 2.69, "r²SCAN-D4": 3.22, "B2GP-PLYP-D3(BJ)": 3.12, "CCSD(T)": 2.99}, {"member": "e⁻ + CoOBr → CoBr⁻ + O (X = Br)", "note": "The methods disagree on the spin of CoBr⁻: the doublet is lower in B2GP-PLYP-D3(BJ), by up to 0.02 eV. The relaxed CoBr⁻ is taken as the quartet in every method. ωB97M-V is 0.50 eV from CCSD(T) for this value, so the main value is unsure.", "ωB97M-V": 2.42, "PBE0-D3(BJ)": 2.6, "r²SCAN-D4": 3.14, "B2GP-PLYP-D3(BJ)": 3.07, "CCSD(T)": 2.92}, {"member": "e⁻ + CoOI → CoI⁻ + O (X = I)", "note": "The methods disagree on the spin of CoI⁻: the doublet is lower in B2GP-PLYP-D3(BJ), by up to 0.13 eV. The relaxed CoI⁻ is taken as the quartet in every method. ωB97M-V is 0.53 eV from CCSD(T) for this value, so the main value is unsure.", "ωB97M-V": 2.32, "PBE0-D3(BJ)": 2.5, "r²SCAN-D4": 3.04, "B2GP-PLYP-D3(BJ)": 3.06, "CCSD(T)": 2.86}, {"member": "e⁻ + CoO(OH) → Co(OH)⁻ + O (X = OH, hydroxo)", "note": "ωB97M-V is 0.40 eV from CCSD(T) for this value, so the main value is unsure.", "ωB97M-V": 3.03, "PBE0-D3(BJ)": 3.21, "r²SCAN-D4": 3.75, "B2GP-PLYP-D3(BJ)": 3.52, "CCSD(T)": 3.43}], "agreement": {"margin": 0.05, "all methods": {"on_each_member's_sign": {"agree": 6, "disagree": 0}, "on_each_pair's_order": {"agree": 12, "disagree": 1, "too_close_to_tell": 2}}, "PBE0-D3(BJ) against ωB97M-V": {"on_each_member's_sign": {"agree": 6, "disagree": 0}, "on_each_pair's_order": {"agree": 14, "disagree": 0, "too_close_to_tell": 1}, "mean_difference": 0.168, "mean_absolute_difference_as_percent_of_the_mean_size": 6.3, "mean_absolute_difference_in_changes_between_members_as_percent_of_their_mean_size": 10.2}, "r²SCAN-D4 against ωB97M-V": {"on_each_member's_sign": {"agree": 6, "disagree": 0}, "on_each_pair's_order": {"agree": 14, "disagree": 1}, "mean_difference": 0.697, "mean_absolute_difference_as_percent_of_the_mean_size": 25.9, "mean_absolute_difference_in_changes_between_members_as_percent_of_their_mean_size": 21.0}, "B2GP-PLYP-D3(BJ) against ωB97M-V": {"on_each_member's_sign": {"agree": 6, "disagree": 0}, "on_each_pair's_order": {"agree": 13, "disagree": 0, "too_close_to_tell": 2}, "mean_difference": 0.63, "mean_absolute_difference_as_percent_of_the_mean_size": 23.4, "mean_absolute_difference_in_changes_between_members_as_percent_of_their_mean_size": 35.6}, "CCSD(T) against ωB97M-V": {"on_each_member's_sign": {"agree": 6, "disagree": 0}, "on_each_pair's_order": {"agree": 15, "disagree": 0}, "mean_difference": 0.477, "mean_absolute_difference_as_percent_of_the_mean_size": 17.7, "mean_absolute_difference_in_changes_between_members_as_percent_of_their_mean_size": 14.2}}}]}